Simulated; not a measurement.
{"formula": "C20H13ClO3", "space_group": "P-1", "property": "effective masses", "method": {"name": "r²SCAN+rVV10 without spin–orbit coupling or phonons, as the bare bands' conductivity masses, averaged over each edge's carriers at 300 K", "program": "The DFT code and BoltzTraP2 26.3.1"}, "notes": ["A carrier's mass is the harmonic mean over directions.", "The distance to the next band is the least at one k-point, among the states within 0.1 eV of the edge.", "Coordinates of k are in the reciprocal axes of the conventional cell.", "The remaining notes are on the crystal's structure and ground state.", "In a crystal of molecules, the gap in r²SCAN+rVV10 was typically 35 to 45% narrower than by G₀W₀ in our tests."], "structure": {"cell": {"a": 9.039, "b": 9.703, "c": 9.666, "alpha": 96.21, "beta": 113.29, "gamma": 101.72}, "sites": [["C", "2i", 0.0398, 0.4524, 0.1627], ["C", "2i", 0.0584, 0.8377, 0.8362], ["C", "2i", 0.1031, 0.222, 0.1795], ["C", "2i", 0.122, 0.6087, 0.8579], ["C", "2i", 0.1073, 0.3629, 0.5827], ["C", "2i", 0.1246, 0.2817, 0.696], ["C", "2i", 0.1498, 0.368, 0.1775], ["C", "2i", 0.17, 0.7539, 0.8581], ["C", "2i", 0.213, 0.125, 0.182], ["C", "2i", 0.2158, 0.0574, 0.4262], ["C", "2i", 0.2397, 0.0286, 0.2927], ["C", "2i", 0.2473, 0.4567, 0.586], ["C", "2i", 0.256, 0.9718, 0.5343], ["C", "2i", 0.3029, 0.9126, 0.2682], ["C", "2i", 0.2819, 0.2933, 0.8118], ["C", "2i", 0.3186, 0.8565, 0.5092], ["C", "2i", 0.341, 0.8264, 0.3757], ["C", "2i", 0.4056, 0.4686, 0.7019], ["C", "2i", 0.4224, 0.3858, 0.8141], ["C", "2i", 0.4485, 0.4328, 0.301], ["H", "2i", -0.0154, 0.3528, 0.492], ["H", "2i", 0.015, 0.2095, 0.694], ["H", "2i", 0.0816, 0.566, 0.1658], ["H", "2i", 0.0984, 0.9511, 0.8375], ["H", "2i", 0.1716, 0.1495, 0.4476], ["H", "2i", 0.2092, 0.5438, 0.8729], ["H", "2i", 0.2364, 0.5205, 0.4988], ["H", "2i", 0.2418, 0.9965, 0.6398], ["H", "2i", 0.3251, 0.8944, 0.1663], ["H", "2i", 0.2949, 0.2316, 0.9009], ["H", "2i", 0.354, 0.7917, 0.595], ["H", "2i", 0.3934, 0.7383, 0.3594], ["H", "2i", 0.455, 0.606, 0.0968], ["O", "2i", 0.2743, 0.1246, 0.0896], ["O", "2i", 0.3028, 0.4384, 0.185], ["O", "2i", 0.4526, 0.3576, 0.3933], ["Cl", "2i", 0.3739, 0.8306, 0.8885]], "relaxed_in": "r²SCAN+rVV10", "starting_structure": "a measured one from the Crystallography Open Database"}, "values": {"electron_mass_mₑ": 11, "electron_masses_by_direction_mₑ": {"at 20° from the normal to the bc plane": 6.3, "at 6° from [01−1]": 11, "at 5° from [1−1−1]": 34}, "electron_density_of_states_mass_mₑ": 9.8, "effective_density_of_conduction_states_at_300_K_per_cm3": 7.7e+20, "conduction_bottom_at": "zone-boundary point k = (0.5, −0.5, 0)", "distance_to_the_next_conduction_band_eV": 0.0, "hole_mass_mₑ": 14, "hole_masses_by_direction_mₑ": {"at 14° from the normal to the bc plane": 6.6, "at 8° from c": 23, "at 4° from the normal to the ac plane": 39}, "hole_density_of_states_mass_mₑ": 13, "effective_density_of_valence_states_at_300_K_per_cm3": 1.2e+21, "valence_top_at": "Γ", "distance_to_the_next_valence_band_eV": 0.0}, "ground_state": {"method": "r²SCAN+rVV10", "program": "dft", "energy_above_hull_meV_per_atom": 232, "magnetic_order": "none"}, "notes_on_the_results": {"notes": ["Two bands meet at the valence top, to within 5 meV.", "The remaining notes are on the crystal's structure and ground state.", "Its volume ends 7% smaller than in the measured structure from which it began. The calculation leaves out thermal and zero-point expansion."], "on_the_method": {"known_error": "We have no test on crystals of molecules or on bands as narrow as its electrons' and holes', whose masses depend strongly on the functional, and whose real carriers often hop as small polarons."}}, "run_times": {"this_property": ["r²SCAN+rVV10 single point with band energies, 6 runs (74 atoms, 12 k-points): from 12 s (bands at 2 k-points) to 3.7 min (bands at 320 k-points) on 16 vCPUs, summing to 8.9 min.", "BoltzTraP2, band interpolation and Boltzmann transport (74 atoms, 10 bands, 349 irreducible k-points): 5 s on 4 vCPUs (AMD EPYC).", "Together these used 2.4 vCPU-hours."]}}